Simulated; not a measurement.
{"formula": "SrAlSiH", "space_group": "P3m1", "property": "surface energy and band edges", "of": {"face": "(1 1 -2 0)", "termination": "SrAlSiH, with SrAlSiH at 2.11 Å beneath it as cut"}, "method": {"name": "r²SCAN on a slab, with HSE06 for the band edges that are marked so", "program": "dft", "known_error": "In our tests on ten faces, ionisation energies were on average 0.4 eV off in HSE06 and 0.8 in r²SCAN, and up to 1.1 and 1.7 too low (MgO), and seven faces' affinities 0.3 and 0.4 eV off on average, and up to 0.9 and 1.2; the surface energy is untested."}, "notes": ["The cut breaks 5.5 Al–Si (2.48 Å), 5.5 Sr–H (2.50 Å) and 5.5 Sr–Si (3.30 Å) bonds per nm², besides 5.5 Sr–Al (3.34 Å) contacts, for the two new faces together.", "The slab is bare and stoichiometric. A learned potential (PET-OMat) chose its cut and starting positions, from which r²SCAN relaxed it, with its middle held. A reconstruction may have been missed."], "caution": "Some of these results are doubtful; see the notes after them.", "structure": {"cell": {"a": 4.217, "c": 4.973}, "sites": [["Sr", "1a", 0, 0, 0], ["Al", "1b", "1/3", "2/3", 0.459], ["Si", "1c", "2/3", "1/3", 0.5534], ["H", "1b", "1/3", "2/3", 0.1099]], "relaxed_in": "r²SCAN", "starting_structure": "a calculated one from the Materials Project", "slab": {"atoms": 40, "thickness_A": 21.1, "surface_cell": {"a": 4.97, "b": 7.3, "gamma": 90.0}}}, "values": {"surface_energy_J_per_m2": 1.0, "ionisation_energy_eV": 4.1, "electron_affinity_eV": 3.21, "ionisation_energy_hse06_eV": 4.28, "electron_affinity_hse06_eV": 3.14, "gap_at_face_eV": 0.9, "tensile_surface_stress_averaged_over_directions_N_per_m": 1.2, "outer_atoms_move_out_from_slab_middle_A": {"Sr": 0.11, "Al": -0.05, "Si": 0.12, "H": 1.14}}, "ground_state": {"method": "r²SCAN", "program": "dft", "energy_above_hull_meV_per_atom": 0, "magnetic_order": "none"}, "notes_on_the_results": {"notes": ["Relaxing moves H atoms by up to 1.8 Å, so the values are of a face that has rearranged, and may no longer end as it was cut.", "The remaining notes are on the crystal's structure and ground state.", "At its size, the gap in r²SCAN is typically 20 to 40% too narrow, by our tests, and can be under half the real one."]}, "run_times": {"this_property": ["The learned potential PET-OMat, first guess at the structure, which DFT may not use (4 atoms): 10 s on 4 vCPUs (Intel Xeon).", "The learned potential PET-OMat, screening and relaxations of candidate slabs, 5 runs (at most 128 atoms): from 22 s (1 face) to 2.4 min (14 faces) on 16 vCPUs (AMD EPYC), summing to 4.5 min.", "r²SCAN single point, 17 runs: from 5 s (4 atoms, 384 k-points) to 2.1 min (4 atoms, 3,887 k-points) on 4 vCPUs, summing to 12 min.", "r²SCAN single point, 15 runs: from 14 s (24 atoms, 42 k-points, cell with vacuum) to 4.2 min (56 atoms, 65 k-points, cell with vacuum) on 16 vCPUs, summing to 16 min.", "r²SCAN relaxation in a fixed cell, 7 runs (cell with vacuum): from 17 s (16 atoms, 30 k-points, 4 steps) to 81 s (28 atoms, 81 k-points, 5 steps) on 16 vCPUs, summing to 4.5 min.", "r²SCAN single point with band energies, 2 runs (cell with vacuum): 53 s (24 atoms, 42 k-points, bands at 33 k-points) and 1.7 min (40 atoms, 24 k-points, bands at 29 k-points) on 16 vCPUs (Intel Xeon).", "r²SCAN single point with band energies, 2 runs (4 atoms, bands at 1 k-point): 7 s (288 k-points) and 10 s (243 k-points) on 4 vCPUs (Intel Xeon).", "HSE06 single point with band energies (4 atoms, 243 k-points, bands at 2 k-points): 10 s on 16 vCPUs (AMD EPYC).", "HSE06 single point, 3 runs (cell with vacuum): from 42 s (16 atoms, 16 k-points) to 53 s (20 atoms, 25 k-points) on 16 vCPUs (Intel Xeon), summing to 2.3 min.", "Together these used 8.8 vCPU-hours.", "These runs were for 7 cuts of its faces together."]}}